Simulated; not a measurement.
{"formula": "Sc2Zn2In", "space_group": "P4/mbm", "property": "Bader charges", "method": {"name": "r²SCAN, with Bader's analysis of the density", "program": "our DFT code", "known_error": "In our tests on over 100 crystals, our DFT code's and VASP's mean charges of an element differed by 0.01 e in the median, and by about 0.3 e at most, in perchlorates, where our DFT code's match a calculation with all the electrons."}, "notes": ["A Bader charge is not an oxidation state: in a salt it's usually smaller, and in an alloy it also counts how the atoms share the space.", "Our own script averages the atoms' charges, and gives any maximum of the density on a bond between two like atoms of a non-metal or metalloid to those atoms.", "Electrons between the atoms, as in an electride, count as an atom's unless the density has a maximum there."], "structure": {"cell": {"a": 7.118, "c": 3.806}, "sites": [["Sc", "4g", 0.1686, 0.6686, 0], ["Zn", "4h", 0.3753, 0.8753, 0.5], ["In", "2b", 0, 0, 0.5]], "relaxed_in": "r²SCAN", "starting_structure": "a calculated one from the Open Quantum Materials Database"}, "values": {"mean_charges_e": {"Sc": 1.47, "Zn": -1.13, "In": -0.69}, "mean_basin_volumes_Å3": {"Sc": 12.5, "Zn": 21.9, "In": 27.7}}, "ground_state": {"method": "r²SCAN", "program": "our DFT code", "energy_above_hull_meV_per_atom": 9, "magnetic_order": "none"}, "run_times": {"this_property": ["Our DFT code, r²SCAN single point with Bader charges (10 atoms, 448 k-points): 23 s on 4 vCPUs (AMD EPYC)."]}}